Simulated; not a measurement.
{"formula": "Rb2CrH5", "space_group": "P4/mmm", "property": "altermagnetism and spin splitting", "method": {"name": "r²SCAN", "program": "dft", "known_error": "Its classing of a given order agreed with a second analysis for all 137 antiferromagnets in our tests, so it is as sure as the calculated order and structure."}, "notes": ["The remaining notes are on the crystal's structure and ground state.", "r²SCAN can choose the wrong magnetic order, or give one to a crystal that really has none."], "caution": "The crystal's structure or ground state is in some doubt; see the notes after the results.", "values": {"is_altermagnet": false, "largest_spin_moment_within_a_sphere_μB": 2.2}, "structure": {"cell": {"a": 6.297, "c": 3.646}, "sites": [["Rb", "2e", 0, 0.5, 0.5], ["Cr", "1a", 0, 0, 0], ["H", "1b", 0, 0, 0.5], ["H", "4j", 0.1951, 0.1951, 0]], "relaxed_in": "r²SCAN", "starting_structure": "a calculated one, made by putting other elements into a structure from the Materials Project or the Crystallography Open Database and relaxing it with the learned potential PET-OMat"}, "ground_state": {"method": "r²SCAN", "program": "dft", "energy_above_hull_meV_per_atom": 12, "magnetic_order": "antiferromagnetic"}, "notes_on_the_results": {"notes": ["In the calculated order, spins are opposed in all of the Cr–Cr pairs at 3.65 Å. The real crystal's pattern can be another.", "It isn't an altermagnet, since a translation takes one spin's atoms to the other's, which makes the two spins' bands the same at every k-point. None of the orders that were searched is one.", "The remaining notes are on the crystal's structure and ground state.", "Without a U, the gap in r²SCAN of a compound with moments on an open d shell can be several times too narrow."]}}